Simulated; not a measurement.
{"formula": "CeCoIn5", "space_group": "P4/mmm", "property": "relaxed structure and ground state", "method": {"name": "r²SCAN", "program": "VASP 6.6.1", "in_general": "The crystal is relaxed with density functional theory in VASP, a plane-wave PAW code, using r²SCAN, a meta-GGA functional, with spin. DFT starts from a learned potential's guess (PET-MAD or PET-OMat) where that lies near the starting structure, and from the starting structure too where the guess goes far. A few collinear magnetic orders are tried wherever a moment survives, and the relaxation keeps the starting symmetry unless such an order lowers it. All this is at 0 K, for perfectly ordered crystals, without zero-point energy, spin–orbit coupling, a Hubbard U or long-range dispersion forces. VASP gives the energies, forces and stresses, and our own optimiser moves the atoms and the cell, with the stress corrected for the finite cutoff.", "caveats": ["In our tests r²SCAN made most magnetic metals' net moments too large, a few by over half. A weak moment can be several times too large, and even a large one may not be real.", "r²SCAN puts the magnetic metals Cr, Fe and Co too low in energy beside many of their compounds, so one that has been made can seem unstable, most of all where that element is among its competing phases. In our tests, the formation energies of CoSb, Co₂P, Zr₂Co, HfCo₂, FeGe, FeSi and Cr₃Si lay about 0.1 to 0.2 eV per atom above measured ones, but those of Pt's alloys with Cr or Fe (CrPt₃, FePt, FePt₃ and Fe₃Pt) lay about as far below."]}, "notes": ["r²SCAN leaves the 4f electron of trivalent Ce at the Fermi level, which can make an insulator a metal. A partly filled 4f shell has several states in r²SCAN, and a calculation can end in one that is up to 0.1 eV per atom above the lowest. r²SCAN puts the magnetic metals Cr, Fe and Co too low in energy beside many of their compounds, so one that has been made can seem unstable, most of all where that element is among its competing phases. In our tests, the formation energies of CoSb, Co₂P, Zr₂Co, HfCo₂, FeGe, FeSi and Cr₃Si lay about 0.1 to 0.2 eV per atom above measured ones, but those of Pt's alloys with Cr or Fe (CrPt₃, FePt, FePt₃ and Fe₃Pt) lay about as far below.", "In our tests r²SCAN made most magnetic metals' net moments too large, a few by over half. A weak moment can be several times too large, and even a large one may not be real."], "structure": {"cell": {"a": 4.635, "c": 7.504}, "sites": [["Ce", "1a", 0, 0, 0], ["Co", "1b", 0, 0, 0.5], ["In", "1c", 0.5, 0.5, 0], ["In", "4i", 0, 0.5, 0.3089]], "relaxed_in": "r²SCAN", "starting_structure": "a measured one from the Crystallography Open Database", "before_relaxation": {"space_group": "P4/mmm", "cell": {"a": 4.601, "c": 7.54}, "sites": [["Ce", "1a", 0, 0, 0], ["Co", "1b", 0, 0, 0.5], ["In", "1c", 0.5, 0.5, 0], ["In", "4i", 0, 0.5, 0.3103]]}}, "values": {"volume_Å3_per_atom": 23.03, "density_g_per_cm3": 7.97, "formation_energy_eV_per_atom": -0.332, "cohesive_energy_eV_per_atom": 3.29, "band_gap_eV": 0.0, "magnetic_order": "antiferromagnetic", "net_spin_moment_μB_per_formula_unit": 0.0, "largest_atomic_spin_moment_μB": 1.08}, "measured": ["Measured at an unlisted temperature: a = 4.601 Å and c = 7.540 Å (Izvestiya Akademii Nauk SSSR, Metally, page 213, 1989; COD 1524640). The relaxed volume is 1.0% larger. In the measured cell, the relaxed fractional coordinates put every atom within 0.02 Å of its measured place."], "notes_on_the_results": {"notes": ["Relaxed CeCoIn₅: space group P4/mmm, 7 atoms in the primitive cell, 23.03 Å³ per atom, 7.97 g/cm³", "Neighbours: Ce has 12 In at 3.28 Å. Co has 8 In at 2.73 Å [cube]. In1 has 4 Ce at 3.28 Å and 8 In at 3.28 Å [cuboctahedron]. In2 has 2 Co at 2.73 Å, 7 In (1 at 2.87 and 6 at 3.28 Å) and 2 Ce at 3.28 Å. The shortest Ce–Co distance is 3.75 Å.", "Formation energy: −0.332 eV per atom, from fcc Ce (space group Fm-3m), ferromagnetic fcc Co (space group Fm-3m, lower in r²SCAN than its usual form) and tetragonal In (space group I4/mmm).", "Magnetism: antiferromagnetic, with no net moment. Co spins are opposed in all of the Co–Co pairs at 4.63 Å and in none at 6.55 Å. Ce spins are opposed in all of the Ce–Ce pairs at 4.63 Å and in none at 6.55 Å. The spins form alternating (110) layers, 3.3 Å apart. The moments within atomic spheres, whose radii are about 0.4 of each atom's shortest bond and so grow with it, are Ce ±0.98, Co ±1.08 μB.", "This is the lowest state found from 11 collinear starts (one more did not converge). On the structure relaxed from parallel spins, rougher runs with fewer k-points give the states these energies in meV per Ce or Co atom, by the share of pairs that are opposed: this order (all of Co–Co at 4.62 Å, all of Ce–Ce at 4.62 Å and none of Ce–Co at 3.76 Å), −19.7; half of Co–Co at 4.62 Å, half of Ce–Ce at 4.62 Å and all of Ce–Co at 3.76 Å (0.6 μB on Co), −4.6; all of Co–Co at 4.62 Å, half of Ce–Ce at 4.62 Å and half of Ce–Co at 3.76 Å (0.8 μB on Co), −1.1; Ce opposed to Co (none of Co–Co at 4.62 Å, none of Ce–Ce at 4.62 Å and all of Ce–Co at 3.76 Å) (0.4 μB on Co), 0. With each relaxed and with the full k-points, this state lies 23 meV per Ce or Co atom below the state that parallel spins led to. Some spins of a parallel start turned over by themselves, so there is no relaxed parallel state to compare with. The list leaves out further states, from +2.6 up.", "Band gap (r²SCAN): none, so it is a metal. The density of states at the Fermi level, averaged over about 0.1 eV, is 0.48 per eV per atom."]}, "run_times": {"this_calculation": ["VASP, r²SCAN single point, 11 runs (light settings): from 9.6 min (7 atoms, 150 k-points) to 4.4 h (14 atoms, 96 k-points, spin-polarised) on 4 vCPUs, summing to 21 h.", "VASP, r²SCAN single point, 7 runs (spin-polarised): from 29 min (7 atoms, 288 k-points) to 5.8 h (14 atoms, 96 k-points, light settings) on 16 vCPUs (AMD EPYC), summing to 20 h.", "The learned potential PET-OMat, finite-difference Hessian to precondition DFT's relaxation, 3 runs: from 7 s (14 atoms) to 11 s (7 atoms) on 4 vCPUs (AMD EPYC), summing to 27 s.", "VASP, r²SCAN relaxation, 3 runs (spin-polarised): from 41 min (7 atoms, 128 k-points, 5 steps) to 4.5 h (14 atoms, 144 k-points, 3 steps) on 16 vCPUs (AMD EPYC), summing to 7.9 h.", "VASP, r²SCAN single point, unfinished (28 atoms, 64 k-points, spin-polarised, light settings): 6.0 h on 16 vCPUs (AMD EPYC).", "VASP, r²SCAN single point, with its SCF unconverged, 2 runs (7 atoms, 294 k-points, spin-polarised): 1.8 to 2.1 h each on 16 vCPUs (AMD EPYC).", "VASP, check of an input that wasn't run, unfinished: 1 s on 16 vCPUs (AMD EPYC).", "VASP, r²SCAN single point with band energies (14 atoms, 144 k-points, bands at 58 k-points, spin-polarised): 2.7 h on 16 vCPUs (AMD EPYC).", "Together these used 735 vCPU-hours."]}}